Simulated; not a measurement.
{"formula": "Co5Ge3", "space_group": "C2/c", "property": "barrier to an atom's migration", "of": {"atom": "Co", "mechanism": "vacancy", "path": "the easiest"}, "method": {"name": "r²SCAN in a supercell, on paths from nudged elastic bands in the learned potential PET-OMat", "program": "The DFT code, with UPET 0.3.1 and ASE 3.30 for the paths", "known_error": ""}, "notes": ["The barrier is the least energy, above the lowest form of one isolated vacancy, at which the hops that were found join into an endless path. The energy to make the vacancy, its binding to other defects, and zero-point motion are left out.", "The supercell has 64 atoms and repeats every 9.1 Å, with the crystal's lattice held. The vacancy is neutral, since the crystal is a metal.", "The potential's own figures and the size corrections come from structures that the learned potential PET-OMat relaxed and DFT didn't. The potential was trained on PBE.", "Each energy has its own size correction, for the strain between the defect and its periodic copies, which the potential finds in a cell of 320 atoms.", "The limiting hop is that of DFT's path, and needn't be the one that sets the potential's own barrier.", "For such a defect a potential can be much farther from DFT than for a simple ion in a salt. PET-OMat takes no spins as input, and learned mostly from parallel ones.", "An element's sites are numbered in the order in which the structure lists them.", "The search follows a limited number of forms and hops, and can miss a lower path.", "Fixed settings of the search for hops, unless a run says otherwise: BFGS relaxes the defect's forms to 0.015 eV/Å or for 150 steps, whichever comes first. Each hop is first relaxed halfway along, in up to 5 of the roomiest ways past the atoms in between. Only hops that may bear on a barrier, and a few more, get a band, by one of those ways. Another way gets one only if its middle lies below that band's top, so a lower way can be missed. A band starts with 5 to 9 images between its ends, and has springs of 1 eV/Å² and the improved tangent. FIRE moves it to 0.3 eV/Å or for 25 steps, and then, with its top image climbing and looser limits for the others, to 0.04 eV/Å or for 80 steps. A band that passes a resting place is split there. A top image that hasn't settled is then moved on its own, by BFGS. A hop is given up if its ends relax to other places, if over 0.12 eV/Å is left on its top image, or if an atom jumps over 2.2 Å between images. In a larger cell BFGS relaxes each form and saddle to 0.01 eV/Å or for 110 steps, with a saddle kept from moving along its unstable mode, or along its band if none is found. It counts as lost there if its fastest atom's distance to one of its 4 nearest neighbours changes by over 0.3 Å. Any band still running 120 minutes into the search is stopped, and so is any relaxation at 180 minutes.", "Fixed settings of the denser bands in PET-OMat: up to 12 hops that still have no saddle, and may decide the easiest path or the barrier that was asked for, get such bands from two starts, and keep the lower. Those have 7 to 35 images between their ends, whatever number the run has set, and springs of 5 eV/Å². FIRE moves them whole for up to 250 steps, and only then do their top images climb, by BFGS. They are given up 220 minutes into the search, and in this potential the search's other two limits on time are 180 minutes longer than usual.", "Fixed settings of DFT's correction of a hop: it takes up to 10 quasi-Newton steps, which start from the potential's force constants and move no atom over 0.2 Å. They end once the next is predicted to change the energy by under 0.02 eV, or 0.06 after the last that is allowed, and that change is added. A saddle whose first forces reach 0.15 eV/Å (rms) is also tested by a step off it, if any step is left.", "The remaining notes are on the crystal's structure and ground state.", "r²SCAN puts the magnetic metals Cr, Fe and Co too low in energy beside many of their compounds, so one that has been made can seem unstable, most of all where that element is among its competing phases.", "r²SCAN can give a metal moments that are too large, or that the real one lacks, and can choose the wrong order."], "caution": "Some of these results are doubtful; see the notes after them.", "structure": {"cell": {"a": 10.612, "b": 6.71, "c": 6.217, "beta": 118.66}, "sites": [["Co", "4c", 0.25, 0.25, 0], ["Co", "8f", 0.0759, 0.2453, 0.1553], ["Co", "8f", 0.1731, 0.4169, 0.5841], ["Ge", "4e", 0, 0.605, 0.25], ["Ge", "8f", 0.1506, 0.0684, 0.5568]], "relaxed_in": "r²SCAN", "starting_structure": "a calculated one from the Open Quantum Materials Database"}, "values": {"barrier_eV": 1.59, "path_crosses_the_crystal": "in all three directions", "hops_calculated_in_DFT": [{"between": "Co3 and Co1", "length_Å": 2.57, "saddle_above_the_lowest_form_eV": 1.45}, {"between": "Co3 and Co2", "length_Å": 2.6, "saddle_above_the_lowest_form_eV": 1.59}, {"between": "Co3 and Co1", "length_Å": 2.52, "saddle_above_the_lowest_form_eV": 1.59}, {"between": "Co3 and Co2", "length_Å": 2.62, "saddle_above_the_lowest_form_eV": 1.67}], "neighbours_of_the_moving_atom": {"at_the_limiting_saddle": "3 Ge at 2.29 to 2.34 Å and 4 Co at 2.41 to 2.78 Å", "nearest_other_atom_there": "Co at 2.96 Å", "nearest_Ge_there_had_they_not_moved": "1.97 to 2.23 Å", "nearest_Ge_when_it_is_on_its_lattice_site": "5 at 2.43 to 2.70 Å"}, "size_correction_in_the_barrier_eV": 0.02, "by_the_learned_potential_alone": {"barrier_eV": 1.28, "energies_along_the_limiting_hop_without_size_correction_eV": [0.0, 0.23, 0.87, 1.22, 0.91, 0.42, 0.31], "limiting_hop_bows_by_Å": 0.2}}, "ground_state": {"method": "r²SCAN", "program": "dft", "energy_above_hull_meV_per_atom": 77, "magnetic_order": "antiferromagnetic"}, "notes_on_the_results": {"notes": ["In PET-OMat the perfect supercell is slightly unstable: relaxed from small random shifts, its atoms end up to 0.31 Å from their sites, and its energy falls by 5.7 meV per atom, or 0.36 eV in all. The hops are those of the distorted supercell, with one of each kind standing for the rest.", "As the potential relaxes it, without DFT, the vacancy is lowest at Co3. It is 0.32 eV higher at Co2 and 0.56 eV higher at Co1.", "The path also needs 1 other kind of hop, with a lower saddle, which this calculation left to the potential. Only hops between Co's own sites were tried, though in an alloy a path through another element's may be lower.", "The supercell's net moment is 1.1 μB with the vacancy at rest, and 6.7 at the saddle, where the moving Co has 1.7. Each was started from one pattern of spins, and other states of the spins or orbitals, which weren't searched, could shift the barrier. Hops that differ only in the spins of their two sites count as one, so another of them may be lower.", "On the potential's vacancy and saddle, r²SCAN found forces of 0.33 eV/Å (rms). Relaxing them in r²SCAN moved atoms by up to 0.22 Å. That took 5 steps for the vacancy and 4 steps for the saddle.", "Of 11 candidate hops, the potential has a finished band for 7. With no correction for the cell's size, it has the limiting hop's top at 1.22 eV. The lowest hops that this calculation left to the potential are one from Co3 to Co2, of 2.61 Å, with its top at 0.89 eV; one from Co3 to Co2, of 2.60 Å, at 1.22 eV; one from Co3 to Co3, of 3.30 Å in the bc plane, at 1.65 eV. Those with no finished band include one from Co2 to Co1, of 2.46 Å along [1 0 −1], whose roughly relaxed middle lies at 1.80 eV.", "Joining hops into one network in all three directions takes 1.59 eV, by a calculation that rests partly on structures which only the potential relaxed.", "In the supercell the potential has 1.25 eV for the saddle that limits its own easiest path, and on the same structures, with no atom moved, a second potential, MACE-MPA-0, has 1.23 eV."]}, "run_times": {"this_property": ["The learned potential PET-OMat, relaxations and nudged elastic bands for a vacancy's hops, then single points of the smaller cell in MACE-MPA-0 (63 atoms, at least 7 paths, minima and saddles relaxed again with 319 atoms): 2.9 min on 16 vCPUs (Intel Xeon).", "The learned potential PET-OMat, finite-difference Hessian to precondition DFT's steps, 5 runs (63 atoms): 26 to 41 s each on 4 vCPUs, summing to 3.0 min.", "r²SCAN single point, 31 runs (63 atoms, 72 k-points, spin-polarised): 7.0 to 27 min each on 16 vCPUs, summing to 5.5 h.", "Together these used 89 vCPU-hours."]}}